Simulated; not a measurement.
{"formula": "Ca2Au5Si", "space_group": "I4mm", "property": "plasma frequency and Fermi velocity", "method": {"name": "r²SCAN", "program": "The DFT code and BoltzTraP2 26.3.1", "known_error": "In our tests on 28 metals, its plasma frequencies missed the measured ones by 13% in the median and were mostly too high, most of all in the magnets Fe and FeSn, at 1.7 and 2.6 times the measured."}, "notes": ["BoltzTraP2 interpolated the bands from 726 irreducible k-points. The sums over the Fermi surface are at 300 K, without spin–orbit coupling. The plasma frequency is Drude's, unscreened. All electrons are taken to have one mean free path λ, which isn't calculated. Correlations that make electrons heavier are left out."], "values": {"plasma_frequency_eV": 3.88, "rms_fermi_velocity_1e5_m_per_s": 7.08, "resistivity_times_mean_free_path_1e-16_ohm_m2": 24.0, "lowest_plasma_frequency_eV": 2.78, "highest_plasma_frequency_eV": 4.32, "resistivity_times_mean_free_path_along_best_axis_1e-16_ohm_m2": 19.5, "resistivity_times_mean_free_path_along_worst_axis_1e-16_ohm_m2": 44.6}, "structure": {"cell": {"a": 6.154, "c": 9.808}, "sites": [["Ca", "4b", 0, 0.5, 0], ["Au", "2a", 0, 0, 0.0816], ["Au", "8c", 0.2405, 0.2405, 0.2594], ["Si", "2a", 0, 0, 0.845]], "relaxed_in": "r²SCAN", "starting_structure": "a calculated one from the Alexandria database"}, "ground_state": {"method": "r²SCAN", "program": "dft", "energy_above_hull_meV_per_atom": 104, "magnetic_order": "none"}, "notes_on_the_results": {"notes": ["The plasma frequency is 4.32 eV in the ab plane and 2.78 along c, with a root mean square of 3.88. On their own k-mesh, these sums have 0.27 states per eV and atom at the Fermi level.", "The resistivity times λ is 19.5 × 10⁻¹⁶ Ω m² in the ab plane and 44.6 along c, with a harmonic mean of 24.0."]}, "run_times": {"this_property": ["r²SCAN single point with band energies, 2 runs (8 atoms, 245 k-points): 17 s (bands at 50 k-points) and 27 s (bands at 114 k-points) on 4 vCPUs (AMD EPYC).", "r²SCAN single point with band energies, 5 runs (8 atoms, 245 k-points): from 15 s (bands at 320 k-points) to 48 s (bands at 726 k-points) on 16 vCPUs, summing to 2.6 min.", "BoltzTraP2, band interpolation and Boltzmann transport, 4 runs (8 atoms, 4 bands): from 4 s (50 irreducible k-points) to 8 s (726 irreducible k-points) on 4 vCPUs (AMD EPYC), summing to 22 s.", "Together these used 46 vCPU-minutes."]}}